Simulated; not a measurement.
{"formula": "Ta2Mo", "space_group": "P4/mmm", "property": "relaxed structure and formation energy", "method": {"name": "r²SCAN", "program": "dft", "known_error": "On alloys and other crystals with few anions or none in our tests, it missed measured formation enthalpies by 0.05 eV per atom and volumes by 1.5% on average. Its competing phases and elements may have used any of our builds. Put on one zero, their energies agreed within 0.13 meV per atom in nine of ten, but about one magnetic run in fifty ended in another state."}, "notes": ["A learned potential took the relaxation's first steps, and DFT finished it. No distortion of lower symmetry was looked for, except any that an order of spins or orbitals brings, so the crystal may be unstable against one.", "The values with spin–orbit coupling rest on a further run, with no atom moved. All the others leave it out.", "The hull is built from a list of measured and predicted phases of these elements, in the same method. Most of those were relaxed by a learned potential and then loosely by DFT, which in a few left the potential's cell as it was.", "In our tests the cohesive energies of 22 transition metals missed by 0.4 eV per atom on average, and a compound carries its elements' errors in proportion.", "The states at the Fermi level are averaged over about 0.1 eV.", "A label such as Ta1 counts that element's sites, in the structure's order.", "The formation energy is relative to bcc Ta and bcc Mo."], "values": {"formation_energy_eV_per_atom": -0.139, "energy_above_hull_meV_per_atom": 19, "cohesive_energy_eV_per_atom": 7.32, "band_gap_eV": 0.0, "states_at_fermi_level_per_eV_per_atom": 0.86, "unenhanced_sommerfeld_coefficient_mJ_per_K2_per_mol_of_atoms": 2.02, "density_g_per_cm3": 14.8, "volume_Å3_per_atom": 17.12, "magnetic_order": "none", "formation_energy_with_spin_orbit_eV_per_atom": -0.147, "band_gap_with_spin_orbit_eV": 0.0, "states_at_fermi_level_with_spin_orbit_per_eV_per_atom": 0.87, "dimensions_of_bonding": 3, "is_polar": false, "nearest_neighbours_Å": {"Ta–Mo": 2.76, "Ta–Ta": 2.88}, "neighbours": {"Ta1": "8 Mo at 2.80 Å and 6 Ta (2 at 3.18 and 4 at 3.23 Å)", "Ta2": "12 Ta (8 at 2.88 and 4 at 3.23 Å) and 2 Mo at 3.30 Å", "Ta3": "4 Mo at 2.76 Å and 10 Ta at 2.88 to 3.50 Å", "Mo": "9 Ta (4 at 2.76, 4 at 2.80 and 1 at 3.30 Å) and 5 Mo (4 at 3.23 and 1 at 3.26 Å)"}, "lowest_mixture_of_other_formulas": [{"formula": "Ta5Mo3", "space_group": "P4/mmm", "share_of_atoms": 0.533, "formation_energy_eV_per_atom": -0.17, "structure_is_from": "OQMD"}, {"formula": "Ta5Mo2", "space_group": "C2/m", "share_of_atoms": 0.467, "formation_energy_eV_per_atom": -0.141, "structure_is_from": "Alexandria"}], "energy_above_that_mixture_meV_per_atom": 18}, "structure": {"cell": {"a": 3.229, "c": 9.851}, "sites": [["Ta", "1a", 0, 0, 0], ["Ta", "1d", 0.5, 0.5, 0.5], ["Ta", "2g", 0, 0, 0.3226], ["Mo", "2h", 0.5, 0.5, 0.1652]], "relaxed_in": "r²SCAN", "before_relaxation": {"source": "a calculated one from the Alexandria database", "space_group": "P4/mmm", "cell": {"a": 3.248, "c": 9.845}, "sites": [["Ta", "1a", 0, 0, 0], ["Ta", "1d", 0.5, 0.5, 0.5], ["Ta", "2g", 0, 0, 0.3235], ["Mo", "2h", 0.5, 0.5, 0.1654]]}}, "notes_on_the_results": {"notes": ["The crystal lies 19 meV per atom above another structure of this formula, one from Alexandria in space group I4/mmm. That structure has a formation energy of −0.158 eV per atom and 17.1 Å³ per atom, and is listed with 3 atoms in its primitive cell. On its own mesh of k-points, that structure's gap is zero in r²SCAN.", "No lower state came from starting with parallel or opposed spins."]}, "run_times": {"relaxation_and_ground_state": ["The learned potential PET-MAD, first guess at the structure, which DFT may not use (6 atoms): 11 s on 4 vCPUs (AMD EPYC).", "r²SCAN single point, 20 runs: from 6 s (6 atoms, 100 k-points, spin-polarised) to 39 s (12 atoms, 200 k-points, spin-polarised, light settings) on 4 vCPUs (Intel Xeon), summing to 4.8 min.", "r²SCAN relaxation (6 atoms, 384 k-points, 6 steps): 10 s on 4 vCPUs (Intel Xeon).", "r²SCAN relaxation (6 atoms, 864 k-points, 6 steps): 7 s on 16 vCPUs (Intel Xeon).", "r²SCAN single point with band energies (6 atoms, 432 k-points, bands at 211 k-points): 16 s on 4 vCPUs (Intel Xeon).", "r²SCAN single point with density of states (6 atoms, 243 k-points, 1,944-point k-mesh for the density of states): 14 s on 4 vCPUs (Intel Xeon).", "r²SCAN+SOC single point with density of states (6 atoms, 243 k-points, 1,944-point k-mesh for the density of states): 14 s on 16 vCPUs (Intel Xeon).", "Together these used 28 vCPU-minutes."]}}